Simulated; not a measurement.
{"formula": "Bi2InSe4", "space_group": "R-3m", "property": "phonon-limited electrical resistivity", "method": {"name": "An attempt at harmonic phonons and their coupling to the electrons by linear response in r²SCAN, without spin–orbit coupling", "program": "dft", "known_error": "In our tests, several metals that have been made had an imaginary phonon in PBEsol, and of the 48 that didn't, three had one in r²SCAN."}, "notes": ["The second relaxation and the linear response have no dispersion forces."], "structure": {"cell": {"a": 4.154, "c": 38.913}, "sites": [["Bi", "6c", 0, 0, 0.4261], ["In", "3a", 0, 0, 0], ["Se", "6c", 0, 0, 0.1322], ["Se", "6c", 0, 0, 0.2917]], "relaxed_in": "r²SCAN+rVV10", "starting_structure": "a calculated one from the Alexandria database"}, "values": {"resistivity_300K_microohm_cm": null}, "ground_state": {"method": "r²SCAN+rVV10", "program": "dft", "energy_above_hull_meV_per_atom": 65, "magnetic_order": "none"}, "notes_on_the_results": {"notes": ["No value is given. In r²SCAN it has an imaginary harmonic phonon, of 7.0i meV at q = (0, 0.5, 1) in the reciprocal axes of the cell that is given. The crystal may distort, or be held by its atoms' own motion, or the functional may be wrong. In that phonon, Se has 88% of the atoms' mean square displacement and Bi 12%. That displacement is 80% in the plane of a and b and 20% along c. Of the mean square motion between Se and its nearest neighbours (Bi and In), 48% is along the bonds and the rest across them. For the linear response, the crystal was first relaxed again in r²SCAN, where its volume is 3.5% larger and its atoms move by up to 0.11 Å. Spin–orbit coupling is left out, which may matter with Bi."]}, "run_times": {"this_property": ["r²SCAN single point (7 atoms, 64 k-points): 7 s on 4 vCPUs (Intel Xeon).", "r²SCAN relaxation, 2 runs (7 atoms): 20 s (256 k-points, 6 steps) and 36 s (432 k-points, 5 steps) on 4 vCPUs (Intel Xeon).", "r²SCAN DFPT electron–phonon coupling with its ground state, Boltzmann resistivity and Eliashberg equations, stopped early after an imaginary phonon (7 atoms, 128 k-points, 16-point q-mesh): 43 s on 60 vCPUs (Intel Xeon).", "Together these used 47 vCPU-minutes."]}}